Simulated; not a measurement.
{"formula": "Ti2PdCu", "space_group": "P4/mmm", "property": "magnetic moments under pressure", "method": {"name": "r²SCAN, from cells of slightly less and more volume with the shape and atoms relaxed, at 0 K", "program": "dft", "known_error": "In our tests of r²SCAN on three strongly magnetic metals, the net moment's fall with pressure was within 12% of the measured one in two of them, but three times too small in YFe₂, and in 29 crystals whose d ln m/d ln V was 1 or more, another meta-GGA found no magnetic order in half, and typically differed by a factor of two in the rest."}, "notes": ["The remaining notes are on the crystal's structure and ground state.", "r²SCAN can give a metal moments that are too large, or that the real one lacks, and can choose the wrong order."], "values": {"log_moment_slope_with_log_volume": 0.95, "hydrostatic_bulk_modulus_GPa": 143}, "structure": {"cell": {"a": 3.903, "c": 3.885}, "sites": [["Ti", "2e", 0, 0.5, 0.5], ["Pd", "1a", 0, 0, 0], ["Cu", "1c", 0.5, 0.5, 0]], "relaxed_in": "r²SCAN", "starting_structure": "a calculated one from the Alexandria database"}, "ground_state": {"method": "r²SCAN", "program": "dft", "energy_above_hull_meV_per_atom": 72, "magnetic_order": "antiferromagnetic"}, "notes_on_the_results": {"notes": ["With 2% less and more volume (steps of 0.02 in ln V), and the shape and atoms relaxed, in the same magnetic order, the pressure changes by +3.01 and −2.73 GPa, which is a bulk modulus of 143 GPa. Each 1% of volume changes a by 0.43% and c by 0.15%.", "The integral of the spin density's size, which is 0.42 μB per atom, changes by −1.83% when squeezed and by +1.96% when stretched, so d ln m/d ln V is 0.95."]}, "run_times": {"this_property": ["r²SCAN relaxation in a fixed cell, 7 runs (8 atoms, 810 k-points, spin-polarised, 1 step): 7 to 24 s each on 16 vCPUs, summing to 1.7 min."]}}